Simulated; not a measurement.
{"formula": "PbInTiBr6", "space_group": "P1", "property": "magnetic ordering temperature, exchange couplings and magnons", "method": {"name": "r²SCAN+U+rVV10 (U = 1.4 eV on Ti) fit to collinear orders' energies, with a classical Monte Carlo", "program": "The DFT code and UppASD 6.0.2", "known_error": "On oxides and fluorides with a U it was mostly too low, and came within a quarter of the measured ordering temperature for 7 of 9 in our first test but only 1 of 11 in a second, where it gave 0.1 to 2 times the measured one, and it was far too high for a ferromagnetic iodide."}, "notes": ["These values belong to the calculated collinear order, which may well not be the real one, and another order would have others.", "The couplings are from the energies of collinear orders, with the relaxed crystal held. 18 runs were made, in cells of up to 36 atoms. The k-meshes have 8 to 24 points.", "The Curie–Weiss temperature is much rougher than an ordering temperature, and can have the wrong sign where couplings compete.", "With the same couplings, quantum spins S would have mean-field and Curie–Weiss temperatures (S + 1)/S times as large as these classical ones.", "With a U the couplings and magnons may still be too strong. Classical spins order too low, which can hide that in the temperature.", "The values leave out spin–orbit coupling.", "The remaining notes are on the crystal's structure and ground state.", "In our tests on five chlorides and bromides, the gap in r²SCAN with a U was up to 1.5 eV too narrow.", "r²SCAN+U+rVV10 can choose the wrong magnetic order, or give one to a crystal that really has none.", "A U can give moments to a compound with one d electron that really has none, as it does the metal SrVO₃, and VO₂, whose ions really pair.", "With a U, an order of the d orbitals can distort a crystal far more than it really does."], "caution": "Some of these results are doubtful; see the notes after them.", "values": {"curie_temperature_K": null}, "structure": {"cell": {"a": 6.011, "b": 7.243, "c": 7.259, "alpha": 60.75, "beta": 89.57, "gamma": 89.92}, "sites": [["Pb", "1a", 0, 0, 0], ["In", "1a", 0.7288, 0.6765, 0.6677], ["Ti", "1a", 0.9143, 0.3403, 0.3324], ["Br", "1a", 0.1425, 0.0015, 0.415], ["Br", "1a", 0.1446, 0.4245, 0.5742], ["Br", "1a", 0.1466, 0.5871, 0.9972], ["Br", "1a", 0.6597, 0.1143, 0.668], ["Br", "1a", 0.6611, 0.2346, 0.1123], ["Br", "1a", 0.6616, 0.6736, 0.2275]], "relaxed_in": "r²SCAN+U+rVV10 (U = 1.4 eV on Ti)", "starting_structure": "a calculated one from the Alexandria database"}, "ground_state": {"method": "r²SCAN+U+rVV10", "program": "dft", "energy_above_hull_meV_per_atom": 27, "magnetic_order": "ferromagnetic", "kind_of_order_is_decided_in_this_method": false}, "notes_on_the_results": {"notes": ["The fit is too poor for any of the figures below to be given as a value. Such a misfit comes from couplings of more than two spins, from orbitals that are filled differently in different orders, or from longer couplings than could be fitted.", "They are fitted to E = −Σ J e·e over pairs of unit vectors, so a positive J favours parallel spins. There are 6 couplings, out to 9.4 Å, which take in those of longer bonds. Of the couplings, 5 are too small to tell from none, and taken as none. The fit misses the energies by 0.02 meV per spin, where those energies span 0.28 meV per spin. The spins are Ti 1.0 μB, by the orders' net moments.", "The chief couplings in meV, each with the first atom's number of such neighbours: Ti–Ti +0.12 (2 at 6.01 Å).", "All of one atom's couplings add up to: Ti +0.23 meV.", "In the model this order is stable against every small turn, so no spiral, canting or other order lies lower.", "In a classical Monte Carlo (UppASD) it orders at 0.03 K, against 0.89 K in mean field. Its couplings of over a twentieth of the strongest join the spins only into chains. The Monte Carlo's figure then rests on what little holds the order together, and on the shape of the sample that was simulated, so it isn't given as a value. Whether and where the real crystal orders would also depend on quantum fluctuations and on the anisotropy, which is left out. The Curie–Weiss temperature is +0.89 K for these classical spins.", "Magnons, by UppASD's linear spin-wave theory without anisotropy: their band is 0.92 meV wide, and some spins twist almost freely, at least in one direction, so no stiffness is given for the long waves.", "The remaining notes are on the crystal's structure and ground state.", "The crystal's relaxation moved far from the starting structure.", "The crystal's relaxation began in space group P312 with 9 atoms in the primitive cell, and didn't keep that symmetry.", "The magnetic order is undecided, since the lowest states are too close to rank with confidence.", "The gap depends on the order: in r²SCAN+U+rVV10 and on the same k-points, another state, with opposed spins and no net moment, has a gap that is 0.13 eV wider."]}, "run_times": {"this_property": ["r²SCAN+U+rVV10 single point, 18 runs (spin-polarised): from 12 s (18 atoms, 16 k-points) to 56 s (18 atoms, 24 k-points) on 16 vCPUs (Intel Xeon), summing to 8.0 min.", "UppASD, classical Heisenberg Monte Carlo temperature scan with the model's ground state and spin waves (1 spin and 1 coupling per cell, supercells of some thousands of spins): 19 s on 16 vCPUs (AMD EPYC).", "Together these used 2.2 vCPU-hours."]}}